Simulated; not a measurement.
{"formula": "GeVTe6", "space_group": "C2/m", "property": "orbital make-up of the electronic states", "method": {"name": "r²SCAN+rVV10, with Löwdin's projections of the states", "program": "our DFT code", "known_error": "In our tests on 61 crystals, our DFT code and VASP agreed within 0.05 eV on a centre and 1 point on a share nine times in ten, but another choice of orbitals often changes a share by 10 to 60% of itself, and typically moves a centre by 0.1 eV, or by 0.3 for an early metal's d and 0.7 for a metal's p."}, "notes": ["Our DFT code projects the states on free atoms' orbitals, made orthogonal by Löwdin's method, and our own script averages over energy, so counts and shares are approximate.", "A shell's centre is the mean energy of the middle 80% of its filled states, over all its element's atoms, and its marks are the means around their 10% and 90% points. Its count includes its share of the bonds, so a formally empty shell has one too.", "Energies are from the valence-band top, and states are counted down to −17 eV. A shell may have gaps between its marks, so its centre is a mean and needn't be a level. Weight in a distant band can pull a mark far out, and the centre too.", "The shares of the highest filled and the lowest empty state are means over any states that are degenerate with them. Those within 0.3 eV can differ, since a flatter band nearby can outweigh that state.", "The rest of the states lies in shells that aren't named, such as most elements' outer s, or in no orbital, as between the atoms. Most metals' empty p shells aren't projected on, so their neighbours' counts and shares take in part of that weight.", "These states are calculated without spin–orbit coupling, which would split Te 5p.", "The remaining notes are on the crystal's structure and ground state.", "r²SCAN+rVV10 can choose the wrong magnetic order, or give one to a crystal that really has none."], "caution": "The crystal's structure or ground state is in some doubt; see the notes after the results.", "structure": {"cell": {"a": 14.208, "b": 3.934, "c": 17.427, "beta": 105.24}, "sites": [["Ge", "4i", 0.221, 0, 0.4054], ["V", "4i", 0.2339, 0, 0.2602], ["Te", "4i", 0.0917, 0, 0.1165], ["Te", "4i", 0.1285, 0, 0.6526], ["Te", "4i", 0.1809, 0, 0.8159], ["Te", "4i", 0.3449, 0, 0.9828], ["Te", "4i", 0.3755, 0, 0.5379], ["Te", "4i", 0.4103, 0, 0.7457]], "relaxed_in": "r²SCAN+rVV10", "starting_structure": "a calculated one from the Open Quantum Materials Database"}, "values": {"filled_shells": {"Ge 4s": {"electrons_per_atom": 1.7, "centre_eV": -8.36, "lower_mark_eV": -12.6, "upper_mark_eV": -2.7}, "Ge 4p": {"electrons_per_atom": 2.4, "centre_eV": null, "lower_mark_eV": null, "upper_mark_eV": -1.7}, "V 3d": {"electrons_per_atom": 3.9, "centre_eV": -1.74, "lower_mark_eV": -4.5, "upper_mark_eV": -0.6}, "Te 5s": {"electrons_per_atom": 1.9, "centre_eV": -11.38, "lower_mark_eV": -13.4, "upper_mark_eV": -6.8}, "Te 5p": {"electrons_per_atom": 4.1, "centre_eV": -3.09, "lower_mark_eV": -6.4, "upper_mark_eV": -1.0}}, "shares_within_0.3_eV_of_the_valence_band_top_percent": {"Te 5p": 79, "V 3d": 8, "Te 5s": 6, "Ge 4s": 3, "Ge 4p": 2, "the rest": 3}, "shares_within_0.3_eV_of_the_conduction_band_bottom_percent": {"Te 5p": 56, "V 3d": 28, "Ge 4s": 5, "Ge 4p": 4, "Te 5s": 3, "the rest": 4}, "shares_of_the_highest_filled_state_percent": {"Te 5p": 84, "Te 5s": 7, "V 3d": 3, "Ge 4s": 2, "Ge 4p": 1, "the rest": 3}, "shares_of_the_lowest_empty_state_percent": {"Te 5p": 64, "V 3d": 17, "Ge 4p": 8, "Ge 4s": 5, "Te 5s": 3, "the rest": 3}}, "ground_state": {"method": "r²SCAN+rVV10", "program": "our DFT code", "energy_above_hull_meV_per_atom": 30, "magnetic_order": "antiferromagnetic"}, "notes_on_the_results": {"notes": ["Part of Ge 4p lies far down, among the s bands, which pull its lower mark down to −11.3 eV, and can pull its centre too, which comes out at −4.33 eV, so neither is given as a value.", "The remaining notes are on the crystal's structure and ground state.", "In rougher runs, whose k-points may differ, another magnetic order has nearly the lowest one's energy, and a gap in r²SCAN+rVV10 that is about 0.3 eV narrower.", "Calculated moments can open a gap as narrow as this crystal's in one that is really a metal, as r²SCAN's do in TaSe₂, though a real gap may also be wider."]}, "run_times": {"this_property": ["Our DFT code, r²SCAN+rVV10 single point with density of states (16 atoms, 8×8×8 k-mesh, 15×15×15 k-mesh for the density of states, spin-polarised): 28 min on 16 vCPUs (AMD EPYC)."]}}